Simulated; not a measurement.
{"subject": "Segregation of Mo in place of Ti to the (131) twin boundary of TiSi2 (C54)", "series": ["Guests in place of Ti at the (131) twin boundary of TiSi2 (C54), in which the guest changes", "Mo in place of Ti at the grain boundaries of TiSi2 (C54), in which the boundary changes"], "method": "Plane-wave PAW r²SCAN, at a cutoff of 450 eV, with no spin–orbit coupling, zero-point energy or entropy. The periodic cell has 144 sites and one guest for every 0.73 nm² of the boundary, 8.3 Å from its images. Its size is fixed, and its second boundary, whose atoms are held, is 13.7 Å away. The learned potential PET-MAD proposed forms at the boundary from 48 starts. r²SCAN relaxed 7 of those forms, mostly the likeliest to be lowest. The perfect crystal, in a cell of 96 sites, was searched likewise. Throughout, the perfect crystal included, the guest replaces one Ti atom. It may prefer another sort of site, which isn't compared here. A guest beside a vacancy wasn't tried, and a large one may lie lower there. Relaxations ran to 0.015 eV/Å, looser than the program's default, on 5 k-points with a Gaussian smearing of 0.25 eV. Each energy is a single point on 27 k-points, at a smearing of 0.15 eV, with a search for lower electronic states, extrapolated to no smearing. In those the program solves a few k-points and interpolates to the rest, which isn't its default, and the search's trials take a coarser mesh. The other cells' meshes are about as dense. The other methods are such single points on r²SCAN's lowest structures, scaled to their own volume of TiSi2: PBEsol (330 eV, lengths × 0.996) and RPBE (330 eV, lengths × 1.0114). Neighbours are an element's atoms up to 1.25 times as far as its nearest. A segregation energy is a form's energy less that of the guest's lowest form in the perfect crystal, so a negative one means that the boundary binds it. Whether the guest would dissolve or precipitate isn't tested.", "known_errors": "In our tests on 6 cases in conducting compounds, twice the area moved the lowest segregation energy by 0.03 eV on average (3% of the mean size, and at most 0.05 eV), and the change in the work of separation by 0.02 eV on average (2% of the mean size, and at most 0.03 eV). Harder searches on other potentials found a form over 0.05 eV lower, in the bulk or at the boundary, in 1 of 20 random cases, and on the faces in 1 of 20. The wider cells were of NiAl, RuAl and TiN, the searches were in those, ZrN and TaN, and neither had a silicide or an antisite.", "lab_check": "Too few measurements could be compared to pass or fail our segregation energies in conducting compounds. Against the only one, a loosely measured free energy in NiAl, r²SCAN bound the guest too strongly, by 438% of the measured size.", "clean_boundary": {"method": "r²SCAN", "crystal": "C54", "disorientation_deg": 66.71, "energy_J_m2": 0.543, "excess_volume_A": -0.03, "work_of_separation_J_m2": 3.09, "roomiest_hole_radius_A": 1.89, "roomiest_hole_radius_in_the_bulk_A": 1.74, "repeat_in_coincidence_cells": 1, "found_by": "A search of 1,175 trials on interatomic potentials, ranked by the learned PET-MAD, varied the grains' slide, the boundary's number of atoms and its repeat, at the crystal's composition. r²SCAN relaxed the lowest candidates, and this is the lowest of those that ended soundly, or the simplest that ties with it."}, "in_the_perfect_crystal": [{"form": "in place of Ti", "r²SCAN": {"site_without_the_guest": {"neighbours": "10 Si at a mean 2.67 Å and 4 Ti at a mean 3.19 Å", "Voronoi_volume_A3": 14.0}, "guest_to_neighbours_A": {"Si": [2.55, 2.55, 2.55, 2.55, 2.74, 2.74, 2.75, 2.75, 2.77, 2.77], "Ti": [3.19, 3.19, 3.2, 3.2]}, "guest_Voronoi_volume_A3": 14.1, "largest_move_of_the_host_A": 0.03, "guest_Bader_charge_e": 0.22}}], "at_the_boundary": [{"form": "in place of Ti, 0.4 Å from the plane", "such_places_per_nm2": 2.74, "r²SCAN": {"site_without_the_guest": {"neighbours": "10 Si at a mean 2.65 Å and 4 Ti at a mean 3.20 Å", "Voronoi_volume_A3": 14.0}, "guest_to_neighbours_A": {"Si": [2.54, 2.57, 2.59, 2.6, 2.65, 2.65, 2.66, 2.68, 2.75, 2.82], "Ti": [3.16, 3.19, 3.24, 3.3]}, "guest_Voronoi_volume_A3": 14.0, "largest_move_of_the_host_A": 0.06, "guest_Bader_charge_e": 0.23, "segregation_energy_eV": 0.07}}, {"form": "in place of Ti, 3.2 Å from the plane", "such_places_per_nm2": 2.74, "r²SCAN": {"site_without_the_guest": {"neighbours": "10 Si at a mean 2.66 Å and 4 Ti at a mean 3.20 Å", "Voronoi_volume_A3": 14.0}, "guest_to_neighbours_A": {"Si": [2.55, 2.55, 2.56, 2.56, 2.64, 2.71, 2.76, 2.77, 2.78, 2.81], "Ti": [3.15, 3.2, 3.22, 3.23]}, "guest_Voronoi_volume_A3": 14.1, "largest_move_of_the_host_A": 0.04, "guest_Bader_charge_e": 0.23, "segregation_energy_eV": 0.19}}, {"form": "in place of Ti, 1.3 Å from the plane", "such_places_per_nm2": 2.74, "r²SCAN": {"site_without_the_guest": {"neighbours": "9 Si at a mean 2.62 Å and 5 Ti at a mean 3.17 Å", "Voronoi_volume_A3": 14.0}, "guest_to_neighbours_A": {"Si": [2.51, 2.54, 2.55, 2.56, 2.62, 2.62, 2.7, 2.7, 2.77], "Ti": [3.15, 3.16, 3.17, 3.18, 3.23]}, "guest_Voronoi_volume_A3": 14.0, "largest_move_of_the_host_A": 0.04, "guest_Bader_charge_e": 0.2, "segregation_energy_eV": 0.22}}, {"form": "in place of Ti, 1.0 Å from the plane", "such_places_per_nm2": 2.74, "r²SCAN": {"site_without_the_guest": {"neighbours": "9 Si at a mean 2.63 Å and 5 Ti at a mean 3.28 Å", "Voronoi_volume_A3": 14.2}, "guest_to_neighbours_A": {"Si": [2.53, 2.53, 2.55, 2.57, 2.6, 2.65, 2.66, 2.67, 2.69], "Ti": [3.06, 3.17, 3.19, 3.29, 3.72]}, "guest_Voronoi_volume_A3": 13.8, "largest_move_of_the_host_A": 0.2, "guest_Bader_charge_e": 0.14, "segregation_energy_eV": 0.24}}, {"form": "in place of Ti, 3.6 Å from the plane (the tightest site)", "such_places_per_nm2": 2.74, "r²SCAN": {"site_without_the_guest": {"neighbours": "10 Si at a mean 2.66 Å and 4 Ti at a mean 3.22 Å", "Voronoi_volume_A3": 13.9}, "guest_to_neighbours_A": {"Si": [2.55, 2.55, 2.56, 2.57, 2.59, 2.68, 2.74, 2.78, 2.78, 2.81], "Ti": [3.21, 3.21, 3.22, 3.27]}, "guest_Voronoi_volume_A3": 14.0, "largest_move_of_the_host_A": 0.04, "guest_Bader_charge_e": 0.21, "segregation_energy_eV": 0.24}}, {"form": "in place of Ti, 2.6 Å from the plane", "such_places_per_nm2": 2.74, "r²SCAN": {"site_without_the_guest": {"neighbours": "10 Si at a mean 2.67 Å and 4 Ti at a mean 3.19 Å", "Voronoi_volume_A3": 14.1}, "guest_to_neighbours_A": {"Si": [2.53, 2.55, 2.56, 2.57, 2.71, 2.72, 2.75, 2.76, 2.78, 2.82], "Ti": [3.12, 3.2, 3.22, 3.23]}, "guest_Voronoi_volume_A3": 14.1, "largest_move_of_the_host_A": 0.05, "guest_Bader_charge_e": 0.24, "segregation_energy_eV": 0.29}}, {"form": "in place of Ti, 1.8 Å from the plane (the roomiest site)", "such_places_per_nm2": 2.74, "r²SCAN": {"site_without_the_guest": {"neighbours": "10 Si at a mean 2.68 Å and 4 Ti at a mean 3.33 Å", "Voronoi_volume_A3": 14.3}, "guest_to_neighbours_A": {"Si": [2.48, 2.51, 2.52, 2.65, 2.68, 2.7, 2.7, 2.72, 2.75, 2.84], "Ti": [3.06, 3.15, 3.17]}, "guest_Voronoi_volume_A3": 13.8, "largest_move_of_the_host_A": 0.25, "guest_Bader_charge_e": 0.19, "segregation_energy_eV": 0.47}}], "lowest_form": {"segregation_energy_eV": {"r²SCAN": 0.07, "PBEsol": 0.09, "RPBE": 0.07}, "agreement": "The methods agree on the sign. In r²SCAN, PBEsol and RPBE the guest prefers the bulk. They span 0.02 eV, or 22% of the largest."}, "cohesion": {"method": "The cell is parted at the weakest cut that was found for the clean boundary (others may be as weak) by 13 Å of vacuum, with a dipole correction, and relaxed. The change in the work of separation is the guest's energy on the faces less that in its lowest form at the boundary (Rice and Wang's measure), so a positive one strengthens it and a negative one embrittles it. This is ideal brittle parting, with no plasticity, and it matters only as far as the guest gathers there. r²SCAN relaxed 4 of the potential's forms on the faces.", "lab_check": "Too few measurements could be compared to pass or fail our changes to cohesion in conducting compounds. r²SCAN had the right sign for 0 of 2 guests that mechanical tests find to strengthen NiAl's boundaries, or for 2 of 2 with the guest left where the cut finds it. No other compound was checked.", "with_the_guest_in_its_lowest_form_on_or_just_under_either_face": {"form": "in place of Ti, 0.7 Å beneath the outermost plane of a face that ends in Si and Ti, though open to the vacuum", "r²SCAN": {"site_without_the_guest": {"neighbours": "8 Si at a mean 2.61 Å and 3 Ti at a mean 3.19 Å"}, "guest_to_neighbours_A": {"Si": [2.49, 2.49, 2.55, 2.57, 2.6, 2.62, 2.64, 2.66], "Ti": [3.11, 3.15, 3.17]}, "largest_move_of_the_host_A": 0.1, "guest_Bader_charge_e": 0.17, "change_in_work_function_eV": 0.0, "segregation_energy_eV": -0.07}, "change_in_work_of_separation_eV_per_guest": {"r²SCAN": -0.15, "PBEsol": -0.13, "RPBE": -0.14}, "at_this_coverage": {"r²SCAN": {"J_m2": -0.03, "percent_of_the_clean_work": -1.1}}, "agreement": "The methods agree on the sign. In r²SCAN, PBEsol and RPBE it lowers the work of separation of the boundary. They span 0.02 eV, or 13% of the largest."}, "with_the_guest_left_where_that_cut_finds_it": {"form": "in place of Ti, 0.3 Å beneath the outermost plane of a face that ends in Si and Ti", "r²SCAN": {"site_without_the_guest": {"neighbours": "7 Si at a mean 2.67 Å and 2 Ti at a mean 3.12 Å"}, "guest_to_neighbours_A": {"Si": [2.49, 2.49, 2.51, 2.53, 2.58, 2.66, 2.68], "Ti": [2.88, 3.17]}, "largest_move_of_the_host_A": 0.16, "guest_Bader_charge_e": 0.15, "change_in_work_function_eV": 0.25, "segregation_energy_eV": 0.51}, "change_in_work_of_separation_eV_per_guest": {"r²SCAN": 0.44, "PBEsol": 0.45, "RPBE": 0.36}, "at_this_coverage": {"r²SCAN": {"J_m2": 0.1, "percent_of_the_clean_work": 3.1}}, "agreement": "The methods agree on the sign. In r²SCAN, PBEsol and RPBE it raises the work of this parting, which isn't the easiest. They span 0.09 eV, or 20% of the largest."}}, "structure": {"about": "The lowest form at the boundary, relaxed in r²SCAN, in Å, from the guest outwards. The boundary is normal to z.", "cell": [[6.264, 7.484, 0.0], [-3.506, 7.484, 0.0], [0.0, 0.0, 27.433]], "atoms": "Mo 0.00 0.00 0.00; Si 1.18 2.19 0.48; Si -2.42 -0.47 0.73; Si 2.44 -0.48 0.73; Si 1.33 1.23 -1.87; Si 1.05 -2.43 0.02; Si -1.14 1.03 -2.16; Si -1.23 2.36 0.05; Si 0.05 -1.46 -2.25; Si -1.18 0.98 2.28; Si -0.05 -1.58 2.33; Ti 1.25 0.55 2.85; Ti -2.41 -1.15 -1.75; Ti 2.48 -1.14 -1.75; Ti -1.36 -2.95 0.56; Si 2.39 -1.90 2.82; Si -3.54 1.23 -1.82; Si -1.18 -3.52 -1.93; Si 0.09 3.04 2.89; Si 1.32 -0.16 -3.99; Si -2.50 -1.91 2.81; Si 3.67 2.34 0.05; Si 0.20 3.96 -1.94; Si 3.69 0.98 2.27; Si 3.75 1.03 -2.14; Ti 0.01 4.54 0.56; Ti 0.15 2.31 -3.97; Ti -3.63 0.55 2.82; Ti 1.26 -3.98 -2.19; Ti -1.13 -0.54 -4.57; Ti 1.14 -4.05 2.22; Ti -1.20 -0.59 4.57; Ti 2.52 3.43 2.23; Ti 2.63 3.48 -2.19; Si 0.07 1.56 5.11; Si -3.57 -0.16 -3.99; Si -0.20 -5.34 0.53; Si 1.24 -0.98 5.18; Si -2.44 -2.68 -4.05; Si 2.45 -2.68 -4.06; Si -1.30 -4.45 2.89; Si 0.02 -3.04 -4.56; Si -2.29 1.94 -4.58; Si -0.03 -3.07 4.56; Si -2.38 1.89 4.61; Si 2.51 1.89 4.62; Si 2.43 5.06 0.01; Si 2.60 1.93 -4.59; Ti 3.68 -0.59 4.59; Ti 3.75 -0.55 -4.58; Si 0.14 0.81 -6.31; Si -3.65 -0.97 5.17; Si 1.32 5.90 2.33; Si 1.35 4.42 4.56; Si 1.40 4.45 -4.56; Si 1.43 6.02 -2.28; Ti -1.09 4.03 5.13; Ti 1.31 -1.68 -6.27; Ti -1.23 -5.17 -3.96; Ti -2.47 -3.46 5.13; Si -1.02 3.33 -6.25; Si -2.30 0.47 -6.81; Si -2.37 0.43 6.81; Si 2.51 0.43 6.81; Si -1.13 -2.07 -6.90; Si 2.59 0.47 -6.82; Si -1.21 -2.11 6.89; Ti -3.57 -1.68 -6.28; Ti 0.07 0.03 7.43; Ti 1.33 2.90 6.87; Ti 1.37 7.45 0.01; Ti 1.43 2.94 -6.85; Si -2.40 -4.15 -6.25; Si 1.24 -2.46 7.40; Si -1.31 -5.93 5.10; Si -1.11 2.51 7.47; Ti 0.05 -4.54 -6.84; Ti -0.04 -4.59 6.86; Si 0.15 -0.67 -8.54; Si -3.65 -2.46 7.40; Si 0.17 5.37 6.90; Si 0.25 5.41 -6.90; Ti -1.03 1.81 -8.57; Ti -4.81 0.03 7.43; Si -1.24 -6.68 -6.31; Si 1.32 -3.20 -8.61; Si -2.48 -4.98 7.47; Si 1.36 1.38 9.16; Si 1.42 1.42 -9.15; Ti -2.29 -1.05 -9.12; Ti -2.38 -1.11 9.12; Ti 2.51 -1.11 9.13; Ti 2.59 -1.05 -9.12; Ti 3.86 1.81 -8.57; Si -1.07 1.02 9.66; Si -1.12 -3.54 -9.10; Si 0.06 -1.49 9.72; Si -1.21 -3.59 9.13; Si -3.47 1.42 -9.15; Si -3.53 1.38 9.16; Si 0.26 3.95 -9.10; Si 0.16 3.90 9.13; Si 2.70 4.28 -8.61; Si 3.81 1.02 9.66; Ti 1.23 -3.96 9.75; Ti 2.61 3.52 9.75; Si -1.00 0.26 -10.88; Si 1.53 6.81 -8.54; Ti 0.15 -2.19 -10.88; Si -2.20 2.80 -10.82; Si 1.45 -0.07 -11.38; Si 2.68 2.80 -10.82; Si 1.44 5.99 9.72; Si 1.33 -0.19 11.43; Si 3.88 0.26 -10.88; Ti 0.25 2.40 -11.49; Ti 0.11 2.35 11.51; Si -3.44 -0.07 -11.38; Si -2.30 -2.62 -11.45; Si -3.55 -0.19 11.43; Si 2.58 -2.62 -11.45; Ti -1.09 -0.51 11.98; Si -2.37 -2.68 11.57; Si 2.52 -2.68 11.57; Si -2.34 1.87 11.78; Ti 1.52 5.29 -10.88; Si 2.55 1.87 11.78; Si 0.04 -2.88 11.89; Ti 3.79 -0.50 11.98; Ti -1.13 -5.08 -11.49; Ti -1.27 -5.14 11.51; Si 1.42 4.60 11.89; Si -1.05 -1.17 -12.99; Ti -2.14 1.30 -13.15; Ti 2.75 1.30 -13.15; Si 3.83 -1.17 -12.99; Si 0.21 -3.79 -13.19; Si 0.34 0.79 -13.71; Si 1.59 3.69 -13.19; Ti 1.41 -1.60 -13.70; Si -0.90 3.49 -13.67; Ti -3.48 -1.60 -13.70; Si -2.28 -3.99 -13.67; Si -1.04 -6.70 -13.71"}, "run_times": ["relaxations with the learned potential PET-MAD, which propose the guest's sites, 3 runs (96 to 144 atoms): 57 to 179 s each on 16 vCPUs (AMD EPYC, Intel Xeon).", "r²SCAN relaxation, 17 runs (96 to 144 atoms): 79 to 818 s each on 8 vCPUs (AMD EPYC, AMD EPYC 9755, Intel Xeon).", "r²SCAN single point, with a search for lower electronic states, in the DFT code, 2 runs (96 atoms): 330 to 434 s each on 8 vCPUs (AMD EPYC).", "PBEsol stresses of the perfect crystal, for its lattice, in the DFT code (6 atoms): 76 s on 16 vCPUs (AMD EPYC).", "PBEsol single point, with a search for lower electronic states, in the DFT code, 2 runs (96 atoms): 165 to 173 s each on 8 vCPUs (AMD EPYC).", "RPBE stresses of the perfect crystal, for its lattice, in the DFT code (6 atoms): 59 s on 16 vCPUs (AMD EPYC).", "RPBE single point, with a search for lower electronic states, in the DFT code, 2 runs (96 atoms): 144 to 154 s each on 8 vCPUs (AMD EPYC).", "r²SCAN single point, with a search for lower electronic states, in the DFT code, 12 runs (144 atoms): 340 to 1,344 s each on 16 vCPUs (AMD EPYC, AMD EPYC 9755, Intel Xeon).", "PBEsol single point, with a search for lower electronic states, in the DFT code, 5 runs (144 atoms): 176 to 621 s each on 16 vCPUs (AMD EPYC, AMD EPYC 9755, Intel Xeon).", "RPBE single point, with a search for lower electronic states, in the DFT code, 5 runs (144 atoms): 181 to 513 s each on 16 vCPUs (AMD EPYC, Intel Xeon)."]}